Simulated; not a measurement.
{"formula": "Ba2Ag2CoO2Se2", "space_group": "I4/mmm", "property": "electric field gradients and quadrupole couplings", "method": {"name": "r²SCAN", "program": "dft", "known_error": "In our tests on 74 crystals, none a known magnet or with a U, 83 quadrupole couplings lay typically 10% from the measured ones, but small ones can be far off, and in four salts with nearly degenerate d orbitals Fe's Mössbauer splittings were mostly 1.6 to 3 times too large."}, "notes": ["The gradients are for atoms at rest. Vzz is the tensor's principal value of largest size. A coupling is the size of eQVzz/h, for the isotope's tabulated quadrupole moment Q (Stone, IAEA, INDC(NDS)-0833, 2021).", "The gradients are those of the magnetic state, whose order, uneven filling of the orbitals or slight distortion can give a site a gradient or an asymmetry that the structure's symmetry forbids. Where it makes a site's atoms differ, the largest is given. An NQR line leaves out the hyperfine field of that order, which would split it.", "The remaining notes are on the crystal's structure and ground state.", "r²SCAN can choose the wrong magnetic order, or give one to a crystal that really has none."], "caution": "Some of these results are doubtful; see the notes after them.", "structure": {"cell": {"a": 4.202, "c": 20.323}, "sites": [["Ag", "4d", 0, 0.5, 0.25], ["Ba", "4e", 0, 0, 0.4134], ["Co", "2a", 0, 0, 0], ["O", "4c", 0, 0.5, 0], ["Se", "4e", 0, 0, 0.1616]], "relaxed_in": "r²SCAN", "starting_structure": "a measured one from the Crystallography Open Database"}, "values": {"sites": {"Ag": {"Vzz_1e21_V_per_m2": -1.67, "asymmetry": 0.01}, "Ba": {"Vzz_1e21_V_per_m2": 0.57, "asymmetry": 0.9, "isotope": "137Ba", "quadrupole_coupling_size_MHz": 3.23, "highest_NQR_line_MHz": 1.82}, "Co": {"Vzz_1e21_V_per_m2": -2.03, "asymmetry": 0.16, "Vzz_axis": "at right angles to c", "isotope": "59Co", "quadrupole_coupling_size_MHz": 20.7, "highest_NQR_line_MHz": 4.41}, "O": {"Vzz_1e21_V_per_m2": 7.57, "asymmetry": 0.36, "isotope": "17O", "quadrupole_coupling_size_MHz": 4.69, "highest_NQR_line_MHz": 1.37}, "Se": {"Vzz_1e21_V_per_m2": 13.8, "asymmetry": 0.01}}}, "ground_state": {"method": "r²SCAN", "program": "dft", "energy_above_hull_meV_per_atom": 62, "magnetic_order": "antiferromagnetic"}, "notes_on_the_results": {"notes": ["By Löwdin's projections, Co's d orbitals hold 7.30 electrons, and dxy + dx²−y² − (dxz + dyz)/2 − dz² is +0.14, with z along the axis of Vzz. These counts move charge from anions to cations, so they compare only between sites with like neighbours, and to about 0.03 electron. A positive imbalance makes Vzz more positive, but uneven p orbitals, which aren't counted, often outweigh it.", "Where the asymmetry is near 1, Vzz's sign and axis say little.", "The remaining notes are on the crystal's structure and ground state.", "Without a U, the gap in r²SCAN of a compound with moments on an open d shell can be several times too narrow."]}, "run_times": {"this_property": ["r²SCAN single point with electric field gradients (18 atoms, 128 k-points, spin-polarised): 37 s on 16 vCPUs (AMD EPYC).", "r²SCAN single point (18 atoms, 128 k-points, spin-polarised): 63 s on 16 vCPUs (AMD EPYC).", "Together these used 27 vCPU-minutes."]}}